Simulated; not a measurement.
{"formula": "GeSi3O8", "space_group": "P3_221", "property": "point defect", "of": {"defect": "V on Ge's site"}, "method": {"name": "HSE06 supercell at one k-point, with the atoms held where r²SCAN left them after a search in PBEsol, and corrected for its size", "program": "VASP 6.6.1, with our DFT code for the band gap and the permittivities, and pydefect 0.10.1 for the correction", "known_error": "Twelve levels of V to Ni in five semiconductors, none an oxide or halide, lay 0.2 eV too near the valence band on average and up to 0.75."}, "notes": ["Charges from +1 to −1 were calculated, in a supercell of 72 atoms whose images lie 9.9 Å apart. There, at one mean-value k-point, away from Γ, VASP relaxed eleven defect structures with PBEsol, and then, with r²SCAN, the best at each charge that the defect held. A relaxation stops, often at its first step in the second functional, once it is predicted to gain under 4 meV more in the first or 8 meV in the second, and that gain is counted. One that runs out of steps may have up to 50 meV left. The size correction (after Kumagai and Oba) uses a static permittivity of 4.7 to 5.0 by axis.", "Where V has a partly filled d or f shell, its levels are less sure, since its structures and spins are r²SCAN's, and a hybrid too can misplace such a shell.", "Only the nearest neighbours are listed, so longer bonds may be left out.", "The remaining notes are on the crystal's structure and ground state.", "The gap in r²SCAN is typically 20 to 30% too narrow, by our tests."], "caution": "Some of these results are doubtful; see the notes after them.", "structure": {"cell": {"a": 9.877, "c": 5.465}, "sites": [["Ge", "3a", 0.2359, 0, "2/3"], ["Si", "3a", 0.7296, 0, "2/3"], ["Si", "6c", 0.232, 0.5026, 0.6811], ["O", "6c", 0.0582, 0.8527, 0.5585], ["O", "6c", 0.0658, 0.3701, 0.5717], ["O", "6c", 0.1408, 0.7072, 0.2306], ["O", "6c", 0.2095, 0.6407, 0.7957]], "relaxed_in": "r²SCAN", "starting_structure": "an ordered model of a disordered alloy, made by putting other elements into a structure from the Materials Project or the Crystallography Open Database and relaxing it with the learned potential PET-OMat"}, "values": {"host_band_gap_eV": 6.97, "stable_charges": [1, 0, -1], "transition_levels": [{"charges": "+1/0", "above_valence_band_eV": 2.79, "below_conduction_band_eV": 4.18}, {"charges": "0/-1", "above_valence_band_eV": 4.78, "below_conduction_band_eV": 2.19}]}, "ground_state": {"method": "r²SCAN", "program": "our DFT code", "energy_above_hull_meV_per_atom": 22, "magnetic_order": "none"}, "notes_on_the_results": {"notes": ["VASP then ran HSE06 on three of the defect's structures and on the perfect cell, with the atoms held. Those are the states that were stable in r²SCAN or might become so, and the hybrid hasn't tested any other charge. The valence-band top is the perfect cell's highest level, moved by r²SCAN's step from its k-point to the true top, and the gap of 7.0 eV is HSE06's by our DFT code.", "As the Fermi level rises through the gap, the defect's charge goes from +1 to 0, then −1. (+1/0) lies 2.79 eV above the valence-band top and 4.18 eV below the conduction-band bottom. (0/−1) lies 4.78 eV above the valence-band top and 2.19 eV below the conduction-band bottom.", "Counting from the valence-band top, the study from r²SCAN's energies, in the same gap, has (+1/0) at 3.38 eV; (0/−1) at 5.11 eV.", "At a charge of +1, it has 4 O at 1.72 Å, where Ge had 4 O at 1.73 Å. At a charge of 0, with one unpaired electron and 98% of the atoms' spin on one V, it has 4 O at 1.79 Å, where Ge had 4 O at 1.73 Å. At a charge of −1, with two unpaired electrons and 97% of the atoms' spin on one V, it has 4 O at 1.88 Å, where Ge had 4 O at 1.73 Å.", "HSE06 often makes so wide a gap too narrow, by a few tenths of an eV or, in the widest, by over 2 eV, so levels may lie further from one edge or both than is given, and one just inside the true gap may be missed."]}, "run_times": {"this_property": ["Our DFT code, r²SCAN single point (36 atoms, 36 k-points): 25 s on 4 vCPUs (AMD EPYC).", "Our DFT code, HSE06 single point with band energies (36 atoms, 16 k-points, bands at 1 k-point): 73 s on 16 vCPUs (AMD EPYC).", "Our DFT code, r²SCAN single point with band energies (36 atoms, 45 k-points, bands at 4 k-points): 38 s on 4 vCPUs (AMD EPYC).", "Our DFT code, r²SCAN DFPT Γ-point phonons, permittivity and Born charges with their ground state (36 atoms, 36 k-points, 36-point k-mesh for the density and further k-points of its own for the field's response): 1.9 min on 16 vCPUs (AMD EPYC).", "pydefect, finite-size charge corrections, 11 runs: 2 to 3 s each on 4 vCPUs (AMD EPYC), summing to 30 s.", "Its runs, timed or not, include those on the perfect crystal, and the semilocal search for the defect's structures."]}}